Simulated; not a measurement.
{"formula": "EuAg2Te2", "space_group": "P-3m1", "property": "Mössbauer parameters", "of": {"nucleus": "151Eu"}, "method": {"name": "r²SCAN+rVV10", "program": "dft", "known_error": "In our tests its isomer shifts missed 26 measured ones by 1.3 mm/s on average, of a range of 14."}, "notes": ["The parameters are for atoms at rest. Velocities are for the γ ray of 21.54 keV. The coupling is eQVzz, for the ground level's tabulated quadrupole moment Q of +903 mb (Stone, IAEA, INDC(NDS)-0833, 2021).", "The isomer shift is against EuF₃, from the density at the nucleus by a straight line that is fitted to the measured shifts of 26 sites. It spreads the shifts of Eu(II) about half as widely again as they are measured. For Eu(III) it has held only in oxides and a fluoride. Beside Cl and Br, r²SCAN left that ion partly divalent, and its shift 4 mm/s too low. We haven't compared this nucleus's calculated couplings with measured ones.", "Spin–orbit coupling is left out, which can move the gradients at and beside Eu and Te. In our tests it moved some heavy elements' by next to nothing, and Bi's in Bi₂Se₃ by over half.", "The gradients are those of the magnetic state, whose order, uneven filling of the orbitals or slight distortion can give a site a gradient or an asymmetry that the structure's symmetry forbids.", "The remaining notes are on the crystal's structure and ground state.", "r²SCAN can make the volume of a compound of divalent Eu 5% too small.", "r²SCAN puts europium's filled 4f states too high, so the real gap may be much wider than r²SCAN's.", "The ground state's two gaps alone don't show whether spin–orbit coupling has inverted the bands.", "With spin–orbit coupling a gap in r²SCAN+rVV10 is usually too narrow, unless the bands are inverted, so it needn't be nearer the real one than the gap without.", "r²SCAN+rVV10 can choose the wrong magnetic order, or give one to a crystal that really has none."], "caution": "The crystal's structure or ground state is in some doubt; see the notes after the results.", "structure": {"cell": {"a": 4.633, "c": 7.537}, "sites": [["Ag", "2d", "1/3", "2/3", 0.3769], ["Eu", "1a", 0, 0, 0], ["Te", "2d", "1/3", "2/3", 0.757]], "relaxed_in": "r²SCAN+rVV10", "starting_structure": "a calculated one from the Alexandria database"}, "values": {"sites": {"Eu": {"isomer_shift_mm_per_s": -12.5, "quadrupole_coupling_mm_per_s": 1.29, "Vzz_1e21_V_per_m2": 1.03, "asymmetry": 0, "Vzz_axis": "along c"}}}, "ground_state": {"method": "r²SCAN+rVV10", "program": "dft", "energy_above_hull_meV_per_atom": 15, "magnetic_order": "ferromagnetic", "kind_of_order_is_decided_in_this_method": false}, "notes_on_the_results": {"notes": ["No hyperfine field is given, since in our tests at Eu and Gd its contact part was 3 to 8 times the whole measured field.", "The remaining notes are on the crystal's structure and ground state.", "Learned potentials relaxed some other structures of this formula and put them higher, and DFT didn't calculate them, so one may still be lower.", "The magnetic order is undecided, since the lowest states are too close to rank with confidence.", "The gap depends on the order: in r²SCAN+rVV10 and on the same k-points, another state, with opposed spins and no net moment, has a gap that is 0.13 eV wider."]}, "run_times": {"this_property": ["r²SCAN+rVV10 single point with electric field gradients (5 atoms, 384 k-points, spin-polarised): 73 s on 4 vCPUs (Intel Xeon)."]}}